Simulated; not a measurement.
{"formula": "HgZnS2", "space_group": "Pmc2_1", "property": "surface energy and band edges", "of": {"face": "(1 0 0)", "terminations": ["HgS, with ZnS at 1.98 Å beneath it as cut", "ZnS, with HgS at 1.98 Å beneath it as cut"]}, "method": {"name": "r²SCAN on a slab, with HSE06 for the band edges that are marked so", "program": "dft", "known_error": "In our tests on ten faces, ionisation energies were on average 0.4 eV off in HSE06 and 0.8 in r²SCAN, and up to 1.1 and 1.7 too low (MgO), and seven faces' affinities 0.3 and 0.4 eV off on average, and up to 0.9 and 1.2; the surface energy is untested."}, "notes": ["The cut breaks 4.4 Hg–S (2.56 Å) and 4.4 Zn–S (2.36 Å) bonds per nm², for the two new faces together.", "The slab's two sides differ, so its energy and stress are their means, and any pair of numbers is in the order of the terminations.", "The slab is bare and stoichiometric. A learned potential (PET-OMat) chose its cut and starting positions, from which r²SCAN relaxed it, with its middle held. A reconstruction may have been missed.", "The values leave out spin–orbit coupling."], "caution": "The crystal's structure or ground state is in some doubt; see the notes after the results.", "values": {"mean_surface_energy_J_per_m2": 0.32, "ionisation_energy_eV": [5.78, 5.98], "electron_affinity_eV": [4.81, 5.01], "ionisation_energy_hse06_eV": [6.16, 6.37], "electron_affinity_hse06_eV": [4.56, 4.76], "mean_tensile_surface_stress_averaged_over_directions_N_per_m": 0.2, "outer_atoms_move_out_from_slab_middle_A": [{"Hg": -0.4, "S": 0.05}, {"Zn": -0.51, "S": 0.2}]}, "structure": {"cell": {"a": 3.951, "b": 6.954, "c": 6.565}, "sites": [["Hg", "2a", 0, 0.1729, 0], ["Zn", "2b", 0.5, 0.3378, 0.4914], ["S", "2a", 0, 0.1808, 0.3885], ["S", "2b", 0.5, 0.3565, 0.847]], "relaxed_in": "r²SCAN", "starting_structure": "a calculated one from the Alexandria database", "slab": {"atoms": 40, "thickness_A": 19.8, "surface_cell": {"a": 6.57, "b": 6.95, "gamma": 90.0}}}, "ground_state": {"method": "r²SCAN", "program": "dft", "energy_above_hull_meV_per_atom": 29, "magnetic_order": "none"}, "notes_on_the_results": {"notes": ["The remaining notes are on the crystal's structure and ground state.", "Without spin–orbit coupling, a narrow gap in r²SCAN of a compound of Sb, Te, Hg or Tl can be too wide as well as too narrow."]}, "run_times": {"this_property": ["The learned potential PET-OMat, first guess at the structure, which DFT may not use (8 atoms): 8 s on 4 vCPUs (AMD EPYC).", "The learned potential PET-OMat, screening and relaxations of candidate slabs, 3 runs (at most 128 atoms): from 41 s (1 face) to 3.9 min (13 faces) on 16 vCPUs, summing to 5.6 min.", "r²SCAN relaxation in a fixed cell, 6 runs (cell with vacuum): from 9 s (16 atoms, 24 k-points, 5 steps) to 1.9 min (40 atoms, 16 k-points, 5 steps) on 16 vCPUs, summing to 3.5 min.", "r²SCAN single point, 8 runs: from 12 s (16 atoms, 15 k-points, cell with vacuum) to 64 s (16 atoms, 40 k-points, cell with vacuum) on 4 vCPUs (Intel Xeon), summing to 4.7 min.", "r²SCAN single point, 5 runs (cell with vacuum): from 16 s (24 atoms, 25 k-points) to 23 s (40 atoms, 25 k-points) on 16 vCPUs, summing to 1.7 min.", "r²SCAN single point with band energies, 3 runs (cell with vacuum): from 23 s (24 atoms, 40 k-points, bands at 26 k-points) to 75 s (40 atoms, 25 k-points, bands at 16 k-points) on 16 vCPUs, summing to 2.2 min.", "r²SCAN single point with band energies (8 atoms, 108 k-points, bands at 1 k-point): 19 s on 4 vCPUs (Intel Xeon).", "HSE06 single point, 4 runs: from 15 s (8 atoms, 108 k-points) to 56 s (24 atoms, 9 k-points, cell with vacuum) on 16 vCPUs, summing to 2.3 min.", "Together these used 4.4 vCPU-hours.", "These runs were for 3 cuts of its faces together."]}}